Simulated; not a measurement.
{"formula": "Ba6P2NS", "space_group": "P2_1/c", "property": "relaxed structure and formation energy", "method": {"name": "r²SCAN+rVV10", "program": "dft"}, "notes": ["A learned potential took the relaxation's first steps, and DFT finished it. No distortion of lower symmetry was looked for, except any that an order of spins or orbitals brings, so the crystal may be unstable against one.", "The hull is built from a list of measured and predicted phases of these elements, in the same method. Most of those were relaxed by a learned potential and then loosely by DFT, which in a few left the potential's cell as it was.", "The states at the Fermi level are averaged over about 0.1 eV.", "A label such as Ba1 counts that element's sites, in the structure's order.", "The formation energy is relative to bcc Ba, black P (measured enthalpies usually start from red P or else from white P, which lies higher), N₂ molecules and orthorhombic S₈.", "Our list of phases has no other structure of this formula, so none was compared."], "caution": "Some of these results are doubtful; see the notes after them.", "structure": {"cell": {"a": 7.356, "b": 8.342, "c": 13.063, "beta": 124.1}, "sites": [["Ba", "4e", 0.0986, 0.2047, 0.4348], ["Ba", "4e", 0.2348, 0.6733, 0.434], ["Ba", "4e", 0.3656, 0.0473, 0.233], ["P", "4e", 0.2023, 0.0975, 0.7479], ["N", "2a", 0, 0, 0], ["S", "2d", 0.5, 0, 0.5]], "relaxed_in": "r²SCAN+rVV10", "before_relaxation": {"source": "a calculated one from the Alexandria database", "space_group": "P2_1/c", "cell": {"a": 7.47, "b": 8.377, "c": 13.267, "beta": 123.45}, "sites": [["Ba", "4e", 0.1009, 0.2047, 0.4334], ["Ba", "4e", 0.2284, 0.6742, 0.4295], ["Ba", "4e", 0.3697, 0.048, 0.2343], ["P", "4e", 0.2003, 0.0969, 0.7454], ["N", "2a", 0, 0, 0], ["S", "2d", 0.5, 0, 0.5]]}}, "values": {"formation_energy_eV_per_atom": -1.25, "energy_above_hull_meV_per_atom": 84, "cohesive_energy_eV_per_atom": 4.08, "band_gap_eV": 0.0, "states_at_fermi_level_per_eV_per_atom": 0.27, "unenhanced_sommerfeld_coefficient_mJ_per_K2_per_mol_of_atoms": 0.65, "density_g_per_cm3": 4.66, "volume_Å3_per_atom": 33.19, "magnetic_order": "ferromagnetic", "kind_of_order_is_decided_in_this_method": false, "net_moment_μB_per_formula_unit": 0.99, "dimensions_of_bonding": 3, "is_polar": false, "nearest_neighbours_Å": {"Ba–N": 2.73, "Ba–S": 3.07, "Ba–P": 3.23}, "neighbours": {"Ba1": "1 N at 2.83 Å, 1 S at 3.09 Å, 3 P (1 at 3.32, 1 at 3.37 and 1 at 3.82 Å) and 2 Ba at 3.83 and 3.84 Å", "Ba2": "1 N at 2.74 Å, 1 S at 3.18 Å, 3 P (1 at 3.23, 1 at 3.33 and 1 at 3.94 Å) and 5 Ba at 3.82 to 4.04 Å", "Ba3": "1 N at 2.73 Å, 1 S at 3.07 Å and 2 P at 3.24 and 3.28 Å [BaNSP₂, with angles of 87 to 137°]", "P": "8 Ba (6 at 3.23 to 3.37 and 2 at 3.82 to 3.94 Å)", "N": "6 Ba (2 at 2.73, 2 at 2.74 and 2 at 2.83 Å)", "S": "6 Ba (2 at 3.07, 2 at 3.09 and 2 at 3.18 Å)"}, "lowest_mixture_of_other_formulas": [{"formula": "Ba4P2S", "space_group": "I-42d", "share_of_atoms": 0.7, "formation_energy_eV_per_atom": -1.633, "structure_is_from": "our own calculations"}, {"formula": "Ba2N", "space_group": "R-3m", "share_of_atoms": 0.3, "formation_energy_eV_per_atom": -0.637, "structure_is_from": "the Materials Project"}], "energy_above_that_mixture_meV_per_atom": 84}, "notes_on_the_results": {"notes": ["Through their 3 P, 1 N and 1 S, Ba1 and Ba2 each share edges with 9 Ba, and corners with 13 Ba (Ba–N/P/S–Ba 90 to 180°). Through its 2 P, 1 N and 1 S, Ba3 shares edges with 6 Ba, and corners with 12 Ba (Ba–N/S/P–Ba 88 to 180°).", "The magnetic order is undecided, since a rougher run with opposed spins, which are slight within the atomic spheres, ended near or below parallel spins and wasn't followed up. DFT often gives a metal weak moments that the real one lacks, so this one's may not be real.", "It has no gap, as the valence and conduction bands overlap, by at least 0.23 eV."], "on_the_method": {"known_error": "On compounds with a large volume per atom in our tests, it missed measured formation enthalpies by 0.06 eV per atom and volumes by 1.7% on average. Its competing phases and elements may have used any of our builds. Put on one zero, their energies agreed within 0.13 meV per atom in nine of ten, but about one magnetic run in fifty ended in another state."}}, "run_times": {"relaxation_and_ground_state": ["The learned potential PET-MAD, first guess at the structure, which DFT may not use (20 atoms): 11 s on 4 vCPUs (AMD EPYC).", "r²SCAN+rVV10 single point, 13 runs: from 11 s (20 atoms, 72 k-points, light settings) to 97 s (20 atoms, 72 k-points, spin-polarised, light settings) on 16 vCPUs, summing to 6.2 min.", "r²SCAN+rVV10 relaxation, 2 runs (20 atoms, 60 k-points): 22 s (4 steps) and 42 s (spin-polarised, 5 steps) on 16 vCPUs (AMD EPYC).", "r²SCAN+rVV10 single point with band energies, 4 runs (20 atoms, 140 k-points, spin-polarised): from 44 s (bands at 11 k-points) to 91 s (bands at 119 k-points) on 16 vCPUs (AMD EPYC), summing to 4.0 min.", "Together these used 3.0 vCPU-hours."]}}